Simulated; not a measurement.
{"formula": "HfZr3C2S2", "space_group": "P3m1", "property": "optical response and colour of a metal", "method": {"name": "r²SCAN", "program": "dft", "known_error": "In our tests on 21 metals, its reflectance near 633 nm missed the measured one by 4 percentage points in the median, but by 19 to 28 in copper, TiN and AuAl₂, and in an earlier test by 38 in VN."}, "notes": ["The spectrum is that of independent particles, without local fields or spin–orbit coupling. The free electrons' damping isn't calculated, but taken as 0.1 eV. The transitions between bands are smeared by 0.1 eV, and their lifetimes, which would smooth peaks and dips, are left out.", "A reflectance is a flat surface's at normal incidence, and the colour is that of its mirror reflection in daylight. They and ε are means over polarisations. The film is free-standing and has that mean ε, and the sunlight is AM1.5G. The sphere is far smaller than the wavelength, and a value for a range is a mean over photon energy.", "The lowest plasmon is taken as the first energy at which ε₁ rises through zero with an ε₂ under 2, or under 5 if that zero is sharp. The strongest peak of energy loss can lie far higher. Over 8 eV ε₁ often grazes zero, so the plasmon can be many eV wide, and another zero could have counted. Its energy hasn't been tested against measurement."], "structure": {"cell": {"a": 3.415, "c": 12.159}, "sites": [["Hf", "1a", 0, 0, 0], ["Zr", "1a", 0, 0, 0.299], ["Zr", "1b", "1/3", "2/3", 0.5003], ["Zr", "1b", "1/3", "2/3", 0.8008], ["C", "1c", "2/3", "1/3", 0.3993], ["C", "1c", "2/3", "1/3", 0.9046], ["S", "1a", 0, 0, 0.6509], ["S", "1b", "1/3", "2/3", 0.1469]], "relaxed_in": "r²SCAN", "starting_structure": "a calculated one from the Open Quantum Materials Database"}, "values": {"unscreened_plasma_energy_of_free_electrons_eV": 3.26, "least_unscreened_plasma_energy_over_polarisations_eV": 2.37, "polarisation_of_plasmon_and_onset": "across c", "lowest_plasmon_eV": 21.0, "interband_onset_eV": null, "reflectance_percent": {"450 nm": 39, "550 nm": 45, "633 nm": 48, "650 nm": 51}, "permittivity_at_633_nm": {"ε1": -0.52, "ε2": 11}, "interband_ε2": {"0.5 eV": 45, "0.75 eV": 41, "1 eV": 36, "1.25 eV": 30, "1.5 eV": 22, "2 eV": 10, "3 eV": 8.6, "5 eV": 8.5}, "plasmonic_quality_−ε1/ε2_at_633_nm": 0.05, "colour_CIELAB": {"L*": 73, "a*": 2, "b*": 7, "C*": 7}, "sunlight_absorbed_by_an_opaque_piece_percent": 46, "daylight_through_a_10_nm_film_percent": 40, "width_of_hyperbolic_range_eV": 0.0, "absorption_of_a_small_sphere_in_water_um2_per_um3": {"400 to 700 nm": 22, "700 to 1350 nm": 5.6}, "mean_interband_ε2_from_800_to_2500_nm": 34}, "ground_state": {"method": "r²SCAN", "program": "dft", "energy_above_hull_meV_per_atom": 0, "magnetic_order": "none"}, "notes_on_the_results": {"notes": ["The free electrons' plasma energy is 3.26 eV (3.6 across c and 2.4 along c). The plasmon is given for light polarised across c, where the crystal conducts best. That polarisation's ε₁ first rises through zero at 2.86 eV, but with an ε₂ of 6.5 that is too damped to count as a plasmon. The lowest zero that is sharp, or has little loss, is the plasmon at 21.00 eV.", "Up to 8 eV, the mean ε₂ of the transitions between bands has a local peak of 9.6 at 6.7 eV. For light polarised across c, the ε₂ of the transitions between bands is already over 1 at 0.3 eV, the lowest energy that is looked at, so no onset is given. A clear window, in which it stays under 1 just above the plasmon, is looked for only where the plasmon lies under 5 eV.", "At 633 nm, by axis, ε is −4.5 + 10i across c and 7.5 + 11i along c. Depending on the polarisation, it reflects 54% across c and 38% along c, a contrast of 16 points.", "The absorption of a small sphere of it in water has no strong, clear peak between 0.5 and 5 eV. The sphere's plasmon needs ε₁ near −3.5 and a small ε₂.", "From 0.40 eV to 2.85 eV, ε₁ is negative for one polarisation and positive for another, and that is the widest of several such stretches. But to count as hyperbolic it has to be larger in size than ε₂ in both, and no such range is 0.05 eV wide. Within that stretch it comes nearest at 1.89 eV, where ε is −6.1 + 10i across c and 6.7 + 11i along c."]}, "run_times": {"this_property": ["r²SCAN single point with independent-particle optics (8 atoms, 676 k-points, 101 bands, k·p interpolation between the k-points): 96 s on 4 vCPUs (AMD EPYC)."]}}